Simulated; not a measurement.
{"formula": "Cu2GeS3", "space_group": "Cc", "property": "lattice thermal conductivity", "of": {"temperature_K": 600}, "method": {"name": "the phonons' Boltzmann equation with three-phonon, four-phonon and isotope scattering, and wave-like tunnelling between branches, on forces from r²SCAN", "program": "The DFT code, phono3py 4.13 and FourPhonon 1.3, with our own scripts for the force constants", "known_error": "In our tests near 300 K, some in PBEsol, crystals that were too anharmonic for this method or had imaginary modes came out at 0.3 to 4 times the measured value."}, "notes": ["The crystal is taken as perfectly ordered, and any mixing of its elements on one kind of site, as in a solid solution, would usually lower the conductivity, and greatly if their masses differ widely.", "An element's sites are numbered in the order in which the structure lists them.", "Wavevectors q are in the reciprocal axes of the conventional cell.", "The remaining notes are on the crystal's structure and ground state.", "r²SCAN puts Cu's and Ag's filled d levels too high, so such a compound's gap is typically 0.6 to 1.1 eV too narrow, and can close."], "caution": "Some of these results are doubtful; see the notes after them.", "values": {"conductivity_W_per_m_K": null}, "structure": {"cell": {"a": 6.423, "b": 11.211, "c": 6.443, "beta": 109.05}, "sites": [["Cu", "4a", 0, 0.0848, 0], ["Cu", "4a", 0.0043, 0.2521, 0.4993], ["Ge", "4a", 0.02, 0.4126, 0.0186], ["S", "4a", 0.3796, 0.0824, 0.1328], ["S", "4a", 0.3807, 0.2471, 0.6259], ["S", "4a", 0.384, 0.4155, 0.1243]], "relaxed_in": "r²SCAN", "starting_structure": "a calculated one from the Materials Project"}, "ground_state": {"method": "r²SCAN", "program": "dft", "energy_above_hull_meV_per_atom": 9, "magnetic_order": "none"}, "notes_on_the_results": {"notes": ["The conductivity isn't settled, since in displacements as large as thermal motion's at 600 K the cubic forces are 32.5% of the harmonic ones, and we trust force constants of the lattice at rest only up to 30%. Its phonons' widths are on average 8.0% of their frequencies. The fitted force constants give no imaginary phonon.", "The solution itself came to 2.72 W/(m K), as a mean over directions. That and the figures below may be far off, and count as no values. In our tests, crystals that were too anharmonic mostly came out at 0.4 to 0.9 times their measured conductivities, but CuI at 4 times. The force constants were fitted to the forces in 142 randomly displaced supercells, with Born charges found by perturbation theory with r²SCAN.", "By direction, the solution came to 2.77 W/(m K) along a, 2.71 along b and 2.77 along c, and its principal values are 2.60, 2.71 and 2.86. The lowest lies 35° from the normal to b and c.", "The heat capacity is 2.21 MJ/(m³ K). In displacements as large as classical thermal motion's, the cubic forces are 33% of the harmonic ones. The strongest bonds set that figure, which says little of a loosely held atom. Over all the modes, most of which carry little heat, the phonons' widths are on average 8.0% of their frequencies. Four-phonon collisions make 22% of the scattering of those that carry the heat.", "Half of the heat is carried by phonons below 36 cm⁻¹, and nine tenths below 64, in a spectrum that reaches 407 and whose widest gap runs from 180 to 246. Half is carried by free paths of over 58 nm, in modes that hold 0.32% of the heat capacity. Half is carried by phonons that are faster than 2.7 km/s, and half by those that live longer than 19 ps. These medians follow whichever modes still carry the heat, so more scattering can raise them.", "By frequency, 11% of the heat is carried below 20 cm⁻¹, and from there, in steps of 10 cm⁻¹, the shares are 21, 22, 19, 13, 7, 2 and 1%, with 4% above 90. By branch, counted from the lowest at each wavevector, the first 6 carry 41, 32, 20, 1, 1 and 0%, and the other 30 together 5%.", "These are the 8 modes with the largest shares of the heat on this mesh of 810 wavevectors, each with its number of equivalent wavevectors, its frequency, speed and lifetime, and their joint share: branch 3 at q = (0, 1/5, 0), ×2, 33 cm⁻¹, 5.5 km/s, 30 ps, 3.1%; branch 2 at q = (1/9, 0, 0), ×2, 16 cm⁻¹, 2.8 km/s, 110 ps, 2.9%; branch 1 at q = (0, 1/5, 1/9), ×4, 22 cm⁻¹, 3.2 km/s, 47 ps, 2.8%; branch 1 at q = (1/9, 1/5, 0), ×4, 22 cm⁻¹, 3.1 km/s, 45 ps, 2.6%; branch 2 at q = (0, 1/5, 0), ×2, 20 cm⁻¹, 3.3 km/s, 63 ps, 2.4%; branch 3 at q = (1/9, 0, −1/9), ×2, 35 cm⁻¹, 4.8 km/s, 30 ps, 2.4%; branch 1 at q = (0, 0, 1/9), ×2, 15 cm⁻¹, 2.6 km/s, 100 ps, 2.4%; branch 3 at q = (0, 1/5, 1/9), ×4, 44 cm⁻¹, 5.1 km/s, 16 ps, 2.4%. The modes nearest Γ also stand for the longer waves that the mesh misses, so their shares, and those of the lowest frequencies, depend on the mesh. The four-phonon rates are sampled at random, so the lifetime and share of a mode that is scattered mostly that way can be far off.", "It would be 28% higher without four-phonon scattering, the same with one isotope of each element, and the same by relaxation times, which treat every collision as resisting the flow. Tunnelling between modes gives 9% of it, or 0.25 W/(m K), which is left out of the shares of the heat above. Our own correction for the longest sound waves, which phono3py's mesh samples poorly, gives 17% of the conductivity. In grains of 100 nm, whose walls scatter every phonon, it is 1.69 W/(m K), or 62% as much. Of the heat in those grains, tunnelling aside, half is carried below 45 cm⁻¹ and nine tenths below 73, and the lowest three branches carry 89%. With the bulk crystal's tunnelling, the conductivity within such a grain is 1.70 W/(m K) along a, 1.66 along b and 1.74 along c. Tunnelling isn't calculated again for the mean values without four-phonon scattering, with one isotope of each element and in grains, but is held at 0.25 W/(m K).", "By the fitted force constants, the lowest optical mode at Γ is 67 cm⁻¹, moving the atoms mostly along a, with 68% of its kinetic energy on Cu (38% on Cu2 and 30% on Cu1), 21% on S and 11% on Ge; and the lowest mode of the waves that double the cell, at q = (0, 0, 1/2), is 53 cm⁻¹, with 57% of its kinetic energy on Cu (30% on Cu2 and 27% on Cu1), 26% on S and 17% on Ge.", "At 600 K its phonons are strongly damped. Heat then also shifts their frequencies, which is left out, and can change the value by a third or more. This cell is nearly made up of copies of a smaller one, whose branches it folds together, so tunnelling's share isn't settled. In our test, on structures that a learned potential relaxed and with its forces, practically pure MgO, Si and AlN in cells of 16 to 64 atoms got 11 to 25% less conductivity than in their own cells, and up to 22% of it counted as tunnelling, against under 1%.", "A separate calculation of its harmonic spectrum, by frozen waves, found no imaginary mode at its own wavevectors."]}, "run_times": {"this_property": ["Drawing of randomly displaced supercells: 1 s on 4 vCPUs (Intel Xeon).", "r²SCAN single point, 146 runs: from 14 s (36 atoms, 24 k-points) to 1.9 min (60 atoms, 72 k-points) on 16 vCPUs (AMD EPYC), summing to 81 min.", "r²SCAN DFPT permittivity and Born charges with their ground state (12 atoms, 192 k-points, further k-points of its own for the field's response): 94 s on 16 vCPUs (AMD EPYC).", "phono3py and FourPhonon, phonon Boltzmann transport with three-phonon scattering and randomly sampled four-phonon processes, after a fit of force constants to given forces (12 atoms, 810 three-phonon q-points): 6.9 min on 16 vCPUs (Intel Xeon).", "Together these used 24 vCPU-hours."]}}